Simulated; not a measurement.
{"formula": "HfGeS3", "space_group": "Pnma", "property": "effective masses", "method": {"name": "r²SCAN+rVV10 without spin–orbit coupling or phonons, as the bare bands' conductivity masses, averaged over each edge's carriers at 300 K", "program": "The DFT code and BoltzTraP2 26.3.1", "known_error": "In our tests against HSE06 with spin–orbit coupling, r²SCAN's mean masses were 8% off for the electrons of 12 semiconductors and 13% off for the holes of nine, which were mostly too light."}, "notes": ["A carrier's mass is the harmonic mean over directions.", "The distance to the next band is the least at one k-point, among the states within 0.1 eV of the edge.", "Coordinates of k are in the reciprocal axes of the conventional cell.", "The remaining notes are on the crystal's structure and ground state.", "The gap in r²SCAN+rVV10 is typically 20 to 30% too narrow, by our tests."], "structure": {"cell": {"a": 9.286, "b": 3.609, "c": 13.719}, "sites": [["Hf", "4c", 0.1568, 0.25, 0.05], ["Ge", "4c", 0.0659, 0.25, 0.659], ["S", "4c", 0.0151, 0.25, 0.8905], ["S", "4c", 0.171, 0.25, 0.4938], ["S", "4c", 0.2779, 0.25, 0.2139]], "relaxed_in": "r²SCAN+rVV10", "starting_structure": "a calculated one from the Alexandria database"}, "values": {"electron_mass_mₑ": 0.62, "electron_masses_by_direction_mₑ": {"along b": 0.23, "along c": 3.8, "along a": 6.0}, "electron_density_of_states_mass_mₑ": 1.6, "effective_density_of_conduction_states_at_300_K_per_cm3": 5.3e+19, "conduction_bottom_at": "Γ", "distance_to_the_next_conduction_band_eV": 0.0, "hole_mass_mₑ": 1.1, "hole_masses_by_direction_mₑ": {"along b": 0.85, "along a": 0.88, "along c": 3.0}, "hole_density_of_states_mass_mₑ": 1.8, "effective_density_of_valence_states_at_300_K_per_cm3": 6.3e+19, "valence_top_at": "near k = (0.21, 0, 0)", "distance_to_the_next_valence_band_eV": 0.0}, "ground_state": {"method": "r²SCAN+rVV10", "program": "dft", "energy_above_hull_meV_per_atom": 5, "magnetic_order": "none"}, "run_times": {"this_property": ["r²SCAN+rVV10 single point with band energies, 6 runs (20 atoms, 20 k-points): from 12 s (bands at 36 k-points) to 49 s (bands at 320 k-points) on 16 vCPUs (AMD EPYC), summing to 3.3 min.", "r²SCAN+rVV10 single point with band energies (20 atoms, 20 k-points, bands at 1 k-point): 16 s on 4 vCPUs (AMD EPYC).", "BoltzTraP2, band interpolation and Boltzmann transport (20 atoms, 8 bands, 599 irreducible k-points): 14 s on 4 vCPUs (Intel Xeon).", "Together these used 55 vCPU-minutes."]}}